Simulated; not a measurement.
{"formula": "KNaPb2Cl6", "space_group": "R3", "property": "effective masses", "method": {"name": "r²SCAN+rVV10 without spin–orbit coupling or phonons, as the bare bands' conductivity masses, averaged over each edge's carriers at 300 K", "program": "The DFT code and BoltzTraP2 26.3.1", "known_error": "Without spin–orbit coupling, masses in compounds of Tl, Pb, Bi, Po or At can be far off, and in our tests on two lead chalcogenides were about four times the measured ones or more."}, "notes": ["A carrier's mass is the harmonic mean over directions.", "The distance to the next band is the least at one k-point, among the states within 0.1 eV of the edge.", "Spin–orbit coupling on its heavy atoms can change the masses markedly.", "Coordinates of k are in the reciprocal axes of the conventional cell.", "The remaining notes are on the crystal's structure and ground state.", "Without spin–orbit coupling, the gap in r²SCAN+rVV10 of a halide of Tl or Pb is typically about 10% too narrow.", "With spin–orbit coupling a gap in r²SCAN+rVV10 is usually too narrow, so it needn't be nearer the real one than the gap without."], "structure": {"cell": {"a": 7.417, "c": 19.054}, "sites": [["K", "3a", 0, 0, 0], ["Na", "3a", 0, 0, 0.4883], ["Pb", "3a", 0, 0, 0.2836], ["Pb", "3a", 0, 0, 0.7908], ["Cl", "9b", -0.011, 0.3007, 0.8849], ["Cl", "9b", 0.037, 0.6374, 0.0529]], "relaxed_in": "r²SCAN+rVV10", "starting_structure": "a calculated one from the Alexandria database"}, "values": {"electron_mass_mₑ": 1.1, "electron_masses_by_direction_mₑ": {"in the ab plane": 1.1, "along c": 1.1}, "electron_density_of_states_mass_mₑ": 3.9, "effective_density_of_conduction_states_at_300_K_per_cm3": 2e+20, "conduction_bottom_at": "near k = (0.29, −0.19, 0.39)", "distance_to_the_next_conduction_band_eV": 0.02, "hole_mass_mₑ": 0.83, "hole_masses_by_direction_mₑ": {"in the ab plane": 0.8, "along c": 0.9}, "hole_density_of_states_mass_mₑ": 0.8, "effective_density_of_valence_states_at_300_K_per_cm3": 1.8e+19, "valence_top_at": "Γ", "distance_to_the_next_valence_band_eV": 0.93}, "ground_state": {"method": "r²SCAN+rVV10", "program": "dft", "energy_above_hull_meV_per_atom": 61, "magnetic_order": "none"}, "run_times": {"this_property": ["r²SCAN+rVV10 single point with band energies, 3 runs (10 atoms, 3×3×3 k-mesh): from 8 s (bands at 1 k-point) to 26 s (bands at 43 k-points) on 4 vCPUs (Intel Xeon), summing to 54 s.", "r²SCAN+rVV10 single point with band energies, 4 runs (10 atoms, 3×3×3 k-mesh): from 15 s (bands at 272 k-points) to 26 s (bands at 320 k-points) on 16 vCPUs (Intel Xeon), summing to 87 s.", "BoltzTraP2, band interpolation and Boltzmann transport (10 atoms, 4 bands, 595 irreducible k-points): 19 s on 4 vCPUs (AMD EPYC).", "Together these used 28 vCPU-minutes."]}}